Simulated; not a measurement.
{"formula": "Sr2CaLaIr", "space_group": "P4/mmm", "property": "optical response and colour of a metal", "method": {"name": "r²SCAN", "program": "dft", "known_error": "In our tests on 21 metals, its reflectance near 633 nm missed the measured one by 4 percentage points in the median, but by 19 to 28 in copper, TiN and AuAl₂, and in an earlier test by 38 in VN."}, "notes": ["The spectrum is that of independent particles, without local fields or spin–orbit coupling. The free electrons' damping isn't calculated, but taken as 0.1 eV. The transitions between bands are smeared by 0.1 eV, and their lifetimes, which would smooth peaks and dips, are left out.", "A reflectance is a flat surface's at normal incidence, and the colour is that of its mirror reflection in daylight. They and ε are means over polarisations. The film is free-standing and has that mean ε, and the sunlight is AM1.5G. The sphere is far smaller than the wavelength, and a value for a range is a mean over photon energy. The dip is the lowest clear local minimum from 390 to 750 nm, and its place is only rough.", "r²SCAN misplaces the f levels of La, so the transitions from or to them are unreliable.", "The lowest plasmon is taken as the first energy at which ε₁ rises through zero with an ε₂ under 2, or under 5 if that zero is sharp. The strongest peak of energy loss can lie far higher."], "values": {"unscreened_plasma_energy_of_free_electrons_eV": 2.82, "least_unscreened_plasma_energy_over_polarisations_eV": 2.73, "polarisation_of_plasmon_and_onset": "none, as they are those of the mean ε", "lowest_plasmon_eV": 7.18, "interband_onset_eV": null, "reflectance_percent": {"450 nm": 51, "550 nm": 47, "633 nm": 57, "650 nm": 58}, "permittivity_at_633_nm": {"ε1": -1.6, "ε2": 11}, "dip_in_reflectance": {"wavelength_nm": 520, "reflectance_percent": 46}, "interband_ε2": {"0.5 eV": 31, "0.75 eV": 34, "1 eV": 28, "1.25 eV": 19, "1.5 eV": 16, "2 eV": 11, "3 eV": 7.9, "5 eV": 3.0}, "plasmonic_quality_−ε1/ε2_at_633_nm": 0.14, "colour_CIELAB": {"L*": 76, "a*": 8, "b*": -2, "C*": 8}, "sunlight_absorbed_by_an_opaque_piece_percent": 43, "daylight_through_a_10_nm_film_percent": 38, "width_of_hyperbolic_range_eV": 0.0, "absorption_of_a_small_sphere_in_water_um2_per_um3": {"400 to 700 nm": 31, "700 to 1350 nm": 6.7}, "mean_interband_ε2_from_800_to_2500_nm": 26}, "structure": {"cell": {"a": 6.064, "c": 5.506}, "sites": [["Sr", "2e", 0, 0.5, 0.5], ["Ca", "1a", 0, 0, 0], ["La", "1c", 0.5, 0.5, 0], ["Ir", "1d", 0.5, 0.5, 0.5]], "relaxed_in": "r²SCAN", "starting_structure": "a calculated one from the Alexandria database"}, "ground_state": {"method": "r²SCAN", "program": "dft", "energy_above_hull_meV_per_atom": 92, "magnetic_order": "none"}, "notes_on_the_results": {"notes": ["The free electrons' plasma energy is 2.82 eV (2.9 across c and 2.7 along c). The mean ε₁ first rises through zero at 0.52 eV, but with an ε₂ of 37 that is too damped to count as a plasmon. The lowest zero that is sharp, or has little loss, is the plasmon at 7.18 eV. By axis, the lowest plasmons are: 6.92 eV (a zero at 0.52 eV is too damped) across c and none under 8 eV (a zero at 0.52 eV is too damped) along c.", "The mean ε₂ of the transitions between bands is already over 1 at 0.3 eV, the lowest energy that is looked at, so no onset is given. A clear window, in which it stays under 1 just above the plasmon, is looked for only where the plasmon lies under 5 eV.", "At 633 nm, by axis, ε is −5.9 + 6.7i across c and 6.8 + 20i along c. Depending on the polarisation, it reflects 60% across c and 50% along c, a contrast of 10 points.", "Between 0.5 and 5 eV, a small sphere of it in water absorbs with its most prominent peak at 3.42 eV, where its cross-section for each volume is 87 μm² per μm³ and ε is −2.1 + 2.6i for the polarisation that absorbs most. The sphere's plasmon needs ε₁ near −3.5 and a small ε₂.", "From 0.71 eV to 2.54 eV, ε₁ is negative for one polarisation and positive for another, and that is the widest of several such stretches. But to count as hyperbolic it has to be larger in size than ε₂ in both, and no such range is 0.05 eV wide. Within that stretch it comes nearest at 1.52 eV, where ε is −9.1 + 15i across c and 11 + 18i along c."]}, "run_times": {"this_property": ["r²SCAN single point with independent-particle optics (5 atoms, 288 k-points, 116 bands, k·p interpolation between the k-points): 88 s on 4 vCPUs (Intel Xeon)."]}}